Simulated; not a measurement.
{"formula": "Sc6SiBi2", "space_group": "P-62m", "property": "magnetic moments under pressure", "method": {"name": "r²SCAN, from cells of slightly less and more volume with the shape and atoms relaxed, at 0 K", "program": "dft", "known_error": "In our tests of r²SCAN on three strongly magnetic metals, the net moment's fall with pressure was within 12% of the measured one in two of them, but three times too small in YFe₂, and in 29 crystals whose d ln m/d ln V was 1 or more, another meta-GGA found no magnetic order in half, and typically differed by a factor of two in the rest."}, "notes": ["The values leave out spin–orbit coupling.", "The remaining notes are on the crystal's structure and ground state.", "r²SCAN can give a metal moments that are too large, or that the real one lacks, and can choose the wrong order."], "caution": "Some of these results are doubtful; see the notes after them.", "structure": {"cell": {"a": 7.647, "c": 4.107}, "sites": [["Sc", "3f", 0.3886, 0, 0], ["Sc", "3g", 0.7637, 0, 0.5], ["Si", "1a", 0, 0, 0], ["Bi", "2d", "1/3", "2/3", 0.5]], "relaxed_in": "r²SCAN", "starting_structure": "a calculated one from the Alexandria database"}, "values": {"log_moment_slope_with_log_volume": null, "hydrostatic_bulk_modulus_GPa": 72.4}, "ground_state": {"method": "r²SCAN", "program": "dft", "energy_above_hull_meV_per_atom": 1, "magnetic_order": "ferromagnetic", "kind_of_order_is_decided_in_this_method": false}, "notes_on_the_results": {"notes": ["With 2% less and more volume (steps of 0.02 in ln V), and the shape and atoms relaxed, in the same magnetic order, the pressure changes by +1.47 and −1.43 GPa, which is a bulk modulus of 72.4 GPa. Each 1% of volume changes a by 0.26% and c by 0.48%.", "The integral of the spin density's size, which is 0.46 μB per atom, changes by −7.57% when squeezed and by +2.77% when stretched. Those make no single slope, as where the spin state changes. The squeezed side alone gives a d ln m/d ln V of 3.79 and the stretched side 1.39, and neither counts as a result.", "The remaining notes are on the crystal's structure and ground state.", "The magnetic order is undecided, since the lowest states are too close to rank with confidence."]}, "run_times": {"this_property": ["r²SCAN relaxation in a fixed cell, 7 runs (9 atoms, 588 k-points, spin-polarised): from 29 s (2 steps) to 46 s (4 steps) on 16 vCPUs (AMD EPYC), summing to 4.2 min."]}}